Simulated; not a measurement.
{"formula": "Li5CrCl8", "space_group": "Cmmm", "property": "electric field gradients and quadrupole couplings", "method": {"name": "r²SCAN+U (U = 1 eV on Cr)", "program": "dft", "known_error": "In our tests on 74 crystals, none a known magnet or with a U, 83 quadrupole couplings lay typically 10% from the measured ones, but small ones can be far off, and in four salts with nearly degenerate d orbitals Fe's Mössbauer splittings were mostly 1.6 to 3 times too large."}, "notes": ["The gradients are for atoms at rest. Vzz is the tensor's principal value of largest size. A coupling is the size of eQVzz/h, for the isotope's tabulated quadrupole moment Q (Stone, IAEA, INDC(NDS)-0833, 2021). A site's number counts its element's sites in the structure's order.", "The gradients are those of the magnetic state, whose order, uneven filling of the orbitals or slight distortion can give a site a gradient or an asymmetry that the structure's symmetry forbids. Where it makes a site's atoms differ, the largest is given. An NQR line leaves out the hyperfine field of that order, which would split it.", "The remaining notes are on the crystal's structure and ground state.", "In our tests on five chlorides and bromides, the gap in r²SCAN with a U was up to 1.5 eV too narrow.", "r²SCAN+U can choose the wrong magnetic order, or give one to a crystal that really has none."], "caution": "Some of these results are doubtful; see the notes after them.", "values": {"sites": {"Li1": {"Vzz_1e21_V_per_m2": -0.039, "asymmetry": 0.82, "isotope": "7Li", "quadrupole_coupling_size_MHz": 0.038, "highest_NQR_line_MHz": 0.021}, "Li2": {"Vzz_1e21_V_per_m2": -0.01, "asymmetry": 0.06, "isotope": "7Li", "quadrupole_coupling_size_MHz": 0.0098, "highest_NQR_line_MHz": 0.0049}, "Cr": {"Vzz_1e21_V_per_m2": 0.71, "asymmetry": 0.1, "isotope": "53Cr", "quadrupole_coupling_size_MHz": 2.58, "highest_NQR_line_MHz": 1.29}, "Cl1": {"Vzz_1e21_V_per_m2": -2.72, "asymmetry": 0.35, "Vzz_axis": "along b (towards a neighbouring Li)", "isotope": "35Cl", "quadrupole_coupling_size_MHz": 5.37, "highest_NQR_line_MHz": 2.74}, "Cl2": {"Vzz_1e21_V_per_m2": 8.59, "asymmetry": 0.04, "Vzz_axis": "along b (towards a neighbouring Cr)", "isotope": "35Cl", "quadrupole_coupling_size_MHz": 17.0, "highest_NQR_line_MHz": 8.49}, "Cl3": {"Vzz_1e21_V_per_m2": 9.88, "asymmetry": 0.42, "Vzz_axis": "towards a neighbouring Cr", "isotope": "35Cl", "quadrupole_coupling_size_MHz": 19.5, "highest_NQR_line_MHz": 10.0}}}, "structure": {"cell": {"a": 7.239, "b": 10.158, "c": 7.229}, "sites": [["Li", "2a", 0, 0, 0], ["Li", "8m", 0.25, 0.25, 0.233], ["Cr", "2d", 0, 0, 0.5], ["Cl", "4i", 0, 0.2482, 0], ["Cl", "4j", 0, 0.233, 0.5], ["Cl", "8o", 0.2303, 0, 0.2683]], "relaxed_in": "r²SCAN+U (U = 1 eV on Cr)", "starting_structure": "a calculated one from the Materials Project"}, "ground_state": {"method": "r²SCAN+U", "program": "dft", "energy_above_hull_meV_per_atom": 0, "magnetic_order": "ferromagnetic", "kind_of_order_is_decided_in_this_method": false}, "notes_on_the_results": {"notes": ["By Löwdin's projections, Cl1's p orbital along the axis of Vzz holds 1.94 electrons, and the two across it 1.92 each on average; Cl2's p orbital along the axis of Vzz holds 1.75 electrons, and the two across it 1.92 each on average; Cl3's p orbital along the axis of Vzz holds 1.74 electrons, and the two across it 1.92 each on average. These counts move charge from anions to cations, so they compare only between sites with like neighbours, and to about 0.03 electron. In our tests an imbalance of under 0.2 electron followed the gradient poorly.", "Where the asymmetry is near 1, Vzz's sign and axis say little.", "The remaining notes are on the crystal's structure and ground state.", "The magnetic order is undecided, since the lowest states are too close to rank with confidence.", "The gap depends on the order: in r²SCAN+U and on the same k-points, another state, with opposed spins and no net moment, has a gap that is 0.07 eV wider."]}, "run_times": {"this_property": ["r²SCAN+U single point with electric field gradients (14 atoms, 144 k-points, spin-polarised): 11 s on 16 vCPUs (AMD EPYC).", "r²SCAN+U single point (14 atoms, 144 k-points, spin-polarised): 12 s on 16 vCPUs (AMD EPYC).", "Together these used 6.1 vCPU-minutes."]}}